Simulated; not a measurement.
{"formula": "MgSiO3", "space_group": "C2/c", "property": "point defect", "of": {"defect": "Mg on Si's site"}, "method": {"name": "r²SCAN supercell at one k-point, searched from several starting structures in PBEsol, corrected for its size, and set against HSE06's band edges", "program": "VASP 6.6.1, with our DFT code for the band edges and the permittivity, and pydefect 0.10.1 for the correction", "known_error": "This sort of defect wasn't checked systematically, but donors' levels deeper than 0.1 eV were 0.4 eV from measured ones on average, and anion vacancies' 0.6 eV; formation energies were 0.5 eV off for Schottky and Frenkel pairs, nearly all in halides, and a like calculation of neutral oxygen vacancies was 0.8 eV off."}, "notes": ["Charges from +4 to −2 were calculated, in a supercell of 80 atoms whose images lie 10.1 Å apart. There, at one mean-value k-point, away from Γ, VASP relaxed 24 defect structures with PBEsol, and then, with r²SCAN, the best at each charge that the defect held. A relaxation stops, often at its first step in the second functional, once it is predicted to gain under 4 meV more in the first or 8 meV in the second, and that gain is counted. One that runs out of steps may have up to 50 meV left. The size correction (after Kumagai and Oba) uses a static permittivity of 6.0 to 7.0 by axis.", "The remaining notes are on the crystal's structure and ground state.", "The gap in r²SCAN is typically 20 to 30% too narrow, by our tests."], "caution": "Some of these results are doubtful; see the notes after them.", "values": {"host_band_gap_eV": 6.58, "stable_charges": null, "transition_levels": [{"charges": "+1/0", "above_valence_band_eV": null, "below_conduction_band_eV": null}, {"charges": "0/-1", "above_valence_band_eV": null, "below_conduction_band_eV": null}, {"charges": "-1/-2", "above_valence_band_eV": 3.21, "below_conduction_band_eV": 3.38}], "formation_energy_with_fermi_level_at_valence_band_top_eV": {"+2": 3.53, "+1": 3.24, "0": null, "-1": 6.39, "-2": 9.6}, "formation_energy_with_fermi_level_in_mid_gap_eV": 3.02, "growth_for_these_energies": {"favours_the_defect": "most", "chemical_potentials_from_elements_at_0_K_eV": {"Mg": -5.14, "Si": -6.86}, "in_equilibrium_with": ["O₂ gas at 1000 K and 1 bar", "solid SiO₂ from the Materials Project", "solid Mg₂SiO₄ from the Materials Project"]}, "opposite_growth": {"chemical_potentials_from_elements_at_0_K_eV": {"Mg": -1.71, "Si": 0.0}, "in_equilibrium_with": ["elemental Si", "solid SiO₂ from the Materials Project", "solid Mg₂SiO₄ from the Materials Project"], "adds_to_formation_energy_eV": 3.43}, "unpaired_electrons": {"+1": 1, "0": 0, "-1": 1, "-2": 0}, "capture_of_a_carrier": {"charge_before": -1, "captures": "electron", "zero_phonon_line_eV": 3.38, "relaxation_energy_eV": 1.37, "mean_phonon_energy_meV": 69, "huang_rhys_factor": 20.0, "classical_barrier_to_nonradiative_capture_eV": 0.73, "emission_peak_if_radiative_eV": 2.01, "emission_width_at_300_K_eV": 0.77}}, "structure": {"cell": {"a": 10.064, "b": 8.719, "c": 5.309, "beta": 112.5}, "sites": [["Mg", "4e", 0, 0.0976, 0.25], ["Mg", "4e", 0, 0.7378, 0.25], ["Si", "8f", 0.2081, 0.4097, 0.2039], ["O", "8f", 0.1183, 0.0931, 0.6647], ["O", "8f", 0.1222, 0.2521, 0.1579], ["O", "8f", 0.1513, 0.4709, 0.8827]], "relaxed_in": "r²SCAN", "starting_structure": "a calculated one from the Materials Project"}, "ground_state": {"method": "r²SCAN", "program": "our DFT code", "energy_above_hull_meV_per_atom": 7, "magnetic_order": "none"}, "notes_on_the_results": {"notes": ["Aligned by the mean electrostatic potential, HSE06's valence-band top lies 0.87 eV below r²SCAN's, and its conduction-band bottom 0.24 eV above r²SCAN's, whose gap is 5.47 eV with the supercell's settings. Unless it is said below, a deep level stays put while those edges move, so its depth changes by that edge's shift.", "At a charge of −2, it has 4 O at 1.84 to 1.96 Å, where Si had 4 O at 1.59 to 1.67 Å. At a charge of −1, with one unpaired electron and 84% of the atoms' spin on one O, it has 4 O at 1.83 to 1.93 Å, where Si had 4 O at 1.59 to 1.67 Å. At a charge of +1, with one unpaired electron and 93% of the atoms' spin on two O, it has 5 O at 1.84 to 2.11 Å, where Si had 4 O at 1.59 to 1.67 Å, and lies 1.0 Å off the site, and one O atom has moved 1.2 Å off its site, and two O have formed a bond of 1.38 Å.", "At a charge of −1 the defect can capture an electron from the conduction-band bottom, which frees 3.38 eV. The atoms then move, by 2.2 amu^½ Å in mass-weighted distance, and give 1.37 eV to phonons, so the emission peaks at 2.01 eV. Of that relaxation, 0.48 eV is the correction for the cell's size, mostly for the ions' polarisation beyond it. The motion and its forces are only those within the cell. By the forces that set off that motion, the phonons' mean energy is 69 meV, and so the Huang–Rhys factor is 20. That makes the band 0.72 eV wide at half its height in the cold, and 0.77 eV at 300 K. The two states' parabolas cross 0.73 eV up, which is the classical barrier to capture without light. Any error in HSE06's gap passes into these energies. Stiff modes rule the phonons' mean energy, so the Huang–Rhys factor is a lower bound. In our tests in GaN, this method's emission peaks were 0.15 to 0.9 eV too low.", "The closed shell at a charge of 0 came out unstable beside a stable open one, from whose structure it wasn't started. So a lower form or spin of it may have been missed, and its energy and levels aren't settled.", "These numbers aren't settled, and are only for information. The charges that came out stable are +1, −1 and −2. With the Fermi level at the valence-band top, the formation energy came out at 5.10 eV at a charge of 0. Counted from the valence-band top, the runs put the level (+1/−1) at 1.58 eV.", "O₂ is taken as no richer than at 1000 K and 1 bar, and all else is at 0 K. With the Fermi level less than 1.78 eV below the conduction-band bottom its energy is below zero, so it would form until it had pushed the Fermi level back.", "Its structure at a charge of 0 isn't described here, and may differ by bonds that are broken or made. Only the nearest neighbours are listed, so longer bonds may be left out. HSE06 often makes so wide a gap too narrow, by a few tenths of an eV or, in the widest, by over 2 eV, so levels may lie further from one edge or both than is given, and one just inside the true gap may be missed. The edges' error also passes into the formation energies of charged states, and of those with a shallow or localised carrier.", "The remaining notes are on the crystal's structure and ground state.", "The crystal lies 7 meV per atom above another structure of this formula, a measured one (COD 1548551) in space group P2_1/c."]}, "run_times": {"this_property": ["Our DFT code, r²SCAN single point (20 atoms, 45 k-points): 10 s on 4 vCPUs (AMD EPYC 7R43).", "Our DFT code, HSE06 single point with band energies (20 atoms, 30 k-points, bands at 1 k-point): 41 s on 16 vCPUs (AMD EPYC).", "Our DFT code, r²SCAN single point with band energies (20 atoms, 100 k-points, bands at 4 k-points): 12 s on 4 vCPUs (AMD EPYC).", "Our DFT code, r²SCAN DFPT Γ-point phonons, permittivity and Born charges with their ground state (20 atoms, 45 k-points, further k-points of its own for the field's response): 2.0 min on 4 vCPUs (Intel Xeon Platinum 8488C).", "pydefect, finite-size charge corrections, 25 runs: 2 to 3 s each on 4 vCPUs (AMD EPYC), summing to 65 s.", "Its runs, timed or not, include those on the perfect crystal, and any on an element, but not those behind its hull of competing phases."]}}